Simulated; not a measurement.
{"formula": "Ag7PbP3S12", "space_group": "P2_1/c", "property": "relaxed structure and ground state", "method": {"name": "HSEsol", "program": "dft", "in_general": "The crystal is relaxed with density functional theory in a plane-wave PAW code, using HSEsol, a hybrid of PBEsol with a quarter of exact exchange at short range, with spin. DFT starts from a learned potential's guess (PET-MAD or PET-OMat) where that lies near the starting structure, and from the starting structure too where the guess goes far. A few collinear magnetic orders are tried wherever a moment survives, and the relaxation keeps the starting symmetry unless such an order lowers it. All this is at 0 K, for perfectly ordered crystals, without zero-point energy, spin–orbit coupling, a Hubbard U or long-range dispersion forces. Here r²SCAN relaxes each crystal first and searches its magnetic orders. HSEsol then relaxes it again on a coarser k-mesh, and its energy is corrected to the usual mesh by the change that r²SCAN shows between the two. In HSE06, where we tested it, that leaves an error of about 2 meV per atom in an insulator, and up to 20 in a metal. Where both functionals give a crystal no moments and a gap of over 0.15 eV, and r²SCAN shows that the coarser mesh displaces its structure, that is corrected in the same way.", "caveats": ["Spin–orbit coupling, which is left out, may narrow this gap. In our tests on 186 insulators with lead, pooled over methods from PBE and r²SCAN to hybrids and G₀W₀, it took 0.3 eV off the gap in the median, and up to 1.4.", "HSEsol keeps HSE06's screening length, which HSE06's authors chose partly by its agreement with 13 solids' measured band gaps, and this crystal may have been among them."]}, "values": {"volume_Å3_per_atom": 21.42, "density_g_per_cm3": 4.85, "formation_energy_eV_per_atom": -0.312, "band_gap_eV": 2.74, "least_direct_gap_eV": 2.75, "magnetic_order": "none"}, "structure": {"cell": {"a": 10.738, "b": 9.918, "c": 21.166, "beta": 119.05}, "sites": [["Ag", "4e", 0.0223, 0.1093, 0.4228], ["Ag", "4e", 0.0323, 0.6059, 0.5709], ["Ag", "4e", 0.3144, 0.1135, 0.2379], ["Ag", "4e", 0.3347, 0.6385, 0.0871], ["Ag", "4e", 0.3558, 0.6387, 0.915], ["Ag", "4e", 0.3862, 0.4999, 0.5289], ["Ag", "4e", 0.3854, 0.1032, 0.7568], ["Pb", "4e", 0.0725, 0.539, 0.2877], ["P", "4e", 0.0316, 0.7455, 0.4192], ["P", "4e", 0.315, 0.7447, 0.7317], ["P", "4e", 0.332, 0.2486, 0.4039], ["S", "4e", 0.0829, 0.2447, 0.6909], ["S", "4e", 0.1035, 0.247, 0.04], ["S", "4e", 0.116, 0.2422, 0.3496], ["S", "4e", 0.1455, 0.5671, 0.4366], ["S", "4e", 0.1752, 0.5992, 0.957], ["S", "4e", 0.1996, 0.7136, 0.7838], ["S", "4e", 0.2395, 0.5821, 0.1704], ["S", "4e", 0.284, 0.5904, 0.661], ["S", "4e", 0.382, 0.0701, 0.8723], ["S", "4e", 0.4066, 0.2528, 0.0122], ["S", "4e", 0.4127, 0.0907, 0.3722], ["S", "4e", 0.4764, 0.2432, 0.1943]], "relaxed_in": "HSEsol", "starting_structure": "a measured one from the Crystallography Open Database", "before_relaxation": {"space_group": "P2_1/c", "cell": {"a": 10.74, "b": 9.899, "c": 21.078, "beta": 118.68}, "sites": [["Ag", "4e", 0.0198, 0.1054, 0.4298], ["Ag", "4e", 0.0321, 0.6089, 0.5712], ["Ag", "4e", 0.3215, 0.1099, 0.2414], ["Ag", "4e", 0.3365, 0.6953, 0.0858], ["Ag", "4e", 0.3581, 0.6426, 0.9187], ["Ag", "4e", 0.3824, 0.5097, 0.5307], ["Ag", "4e", 0.3886, 0.1053, 0.7566], ["Pb", "4e", 0.0662, 0.5434, 0.2809], ["P", "4e", 0.0272, 0.7434, 0.417], ["P", "4e", 0.3133, 0.7493, 0.732], ["P", "4e", 0.3305, 0.2486, 0.4052], ["S", "4e", 0.0863, 0.2434, 0.6935], ["S", "4e", 0.1126, 0.2418, 0.0444], ["S", "4e", 0.115, 0.2376, 0.3516], ["S", "4e", 0.1424, 0.567, 0.4332], ["S", "4e", 0.173, 0.6031, 0.9599], ["S", "4e", 0.1973, 0.7095, 0.7837], ["S", "4e", 0.2389, 0.5788, 0.1696], ["S", "4e", 0.286, 0.5947, 0.66], ["S", "4e", 0.3788, 0.0693, 0.8726], ["S", "4e", 0.4021, 0.2494, 0.0137], ["S", "4e", 0.4211, 0.092, 0.3771], ["S", "4e", 0.4795, 0.2376, 0.1927]]}}, "measured": ["The calculation began from the structure of COD 4344998 (Fan et al., Inorganic Chemistry, 2017, doi:10.1021/acs.inorgchem.6b02667)."], "notes_on_the_results": {"notes": ["Relaxed Ag₇PbP₃S₁₂: space group P2_1/c, 92 atoms in the primitive cell, 21.42 Å³ per atom, 4.85 g/cm³", "Neighbours: Ag1 and Ag3 have 4 S at 2.52 to 2.66 Å and 1 Ag at 2.89 to 2.90 Å [AgS₄, with angles of 94 to 122°]. Ag2 has 4 S (3 at 2.44 to 2.51 and 1 at 3.20 Å) and 1 Ag at 2.90 Å [AgS₄, with angles of 78 to 133°; 2 more S at 3.61 to 3.71 Å]. Ag4 has 4 S (3 at 2.46 to 2.49 and 1 at 3.29 Å) [AgS₄, with angles of 68, 114, 117 and 118°]. Ag5 has 4 S at 2.49 to 2.63 Å [AgS₄, with angles of 91 to 125°]. Ag6 has 3 S (1 at 2.45, 1 at 2.46 and 1 at 2.56 Å) [AgS₃, flat, with angles of 106 and 147°; 1 more S at 3.37 Å]. Ag7 has 5 S (3 at 2.48 to 2.53 and 2 at 3.11 to 3.17 Å) and 1 Ag at 2.89 Å [1 more S at 3.69 Å]. Pb has 6 S at 2.83 to 3.30 Å [2 more S at 3.52 to 3.58 Å]. P1, P2 and P3 have 4 S at 2.02 to 2.08 Å. S1 has 1 P at 2.04 Å, 2 Ag at 2.60 and 3.17 Å and 1 Pb at 2.89 Å. S2, S10 and S12 have 1 P at 2.02 to 2.03 Å and 2 Ag at 2.49 to 2.66 Å. S3 has 1 P at 2.03 Å, 2 Ag at 2.58 and 3.20 Å and 2 Pb at 3.16 and 3.30 Å. S4 and S9 have 1 P at 2.08 Å, 2 Ag at 2.45 to 2.51 Å and 1 Pb at 2.87 to 3.11 Å. S5, S7 and S11 have 1 P at 2.05 to 2.07 Å and 3 Ag at 2.46 to 2.63 Å. S6 has 1 P at 2.04 Å, 1 Ag at 2.56 Å and 1 Pb at 2.83 Å. S8 has 1 P at 2.05 Å and 4 Ag (2 at 2.44 to 2.52 and 2 at 3.11 to 3.29 Å). The shortest Ag–P distance is 3.37 Å, Pb–P 3.65 Å and Ag–Pb 3.94 Å.", "DFT ends in this structure both from the starting structure and from a learned potential's guess. Those two relaxations were in r²SCAN, from whose result HSEsol went on.", "Formation energy: −0.312 eV per atom, from fcc Ag (space group Fm-3m), fcc Pb (space group Fm-3m), black P (space group Cmce; measured enthalpies usually start from red P or else from white P, which lies higher) and orthorhombic S₈ (space group Fddd).", "Magnetism: no moments.", "r²SCAN had relaxed the crystal to 21.90 Å³ per atom.", "Band gap (HSEsol): 2.74 eV, indirect, from Γ to the zone-boundary point k = (0.5, 0, 0). The least direct gap is 2.75 eV, at Γ. Spin–orbit coupling, which is left out, may narrow this gap. In our tests on 186 insulators with lead, pooled over methods from PBE and r²SCAN to hybrids and G₀W₀, it took 0.3 eV off the gap in the median, and up to 1.4. On this structure r²SCAN's gap is 2.13 eV, and direct. Here k is in the reciprocal axes of the conventional cell."]}, "run_times": {"this_calculation": ["The learned potential PET-MAD, first guess at the structure, which DFT may not use (92 atoms): 18 s on 4 vCPUs (Intel Xeon).", "r²SCAN single point, 5 runs (92 atoms): from 15 s (2 k-points) to 2.5 min (24 k-points) on 16 vCPUs, summing to 5.6 min.", "r²SCAN relaxation, 2 runs (92 atoms): 61 s (4 k-points, 6 steps) and 3.5 min (8 k-points, 8 steps) on 16 vCPUs (Intel Xeon).", "HSEsol relaxation (92 atoms, 2 k-points, 16 steps): 1.9 h on 32 vCPUs (AMD EPYC).", "r²SCAN single point with band energies, 2 runs (92 atoms, 8 k-points): 51 s (bands at 5 k-points) and 2.6 min (bands at 38 k-points) on 16 vCPUs (Intel Xeon).", "HSEsol single point with band energies (92 atoms, 4 k-points, bands at 2 k-points): 2.3 h on 32 vCPUs (Intel Xeon).", "Together these used 139 vCPU-hours."]}}